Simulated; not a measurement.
{"material": "Hf0.5Zr0.5O2 with La on 6.25% of the cation sites and compensating vacancies on 1.56% of the O sites, as a (001) film at -1% biaxial strain", "series": ["Hf0.5Zr0.5O2 with 2 X on cation sites and 1 anion vacancy, in a cell of 32 formula units, as a (001) film at -1% strain: the element X changes", "Hf0.5Zr0.5O2 with 2 La on cation sites and 1 anion vacancy, in a cell of 32 formula units, as a (001) film: the strain changes", "Fluorite oxides with 2 La on cation sites and 1 anion vacancy, in a cell of 32 formula units, as a (001) film at -1% strain: the host changes"], "method": "Plane-wave PAW DFT in our DFT code, with static nuclei, in a neutral periodic cell of 32 formula units, Hf15Zr15La2O63. Structures were searched with the learned potential PET-MAD, which also proposed the steps, and relaxed on r²SCAN+rVV10's forces at the k-point (¼, ¼, ¼). Values in r²SCAN, PBEsol and LDA are each relaxed again in that functional, on its own lattice, and HSE06's are single points on the r²SCAN+rVV10 structures. Energies, gaps and charges are taken on four k-points that include Γ, after a search for lower electronic states, which also tries spin in the main method, and in the others if the gap is narrow. A gap is between the last filled and the first empty level there, a defect's included. The smooth cutoff is centred at 570 eV, or 510 eV in HSE06. The film is a bulk cell with no surfaces, whose plane is held at this strain from the same composition's stress-free polar phase (positive is tensile). It can stretch and shear out of that plane. The polar phase's long axis is a, its polar and spacer layers alternate along b, and its polar axis is c. Space groups are those of the pure oxides. Each phase was tested for a plateau by relaxing its atoms further, towards 0.001 eV/Å, and then its cell if they moved, and any fall of over 0.5 meV per formula unit was kept. The cations are in one fixed quasi-random arrangement. VASP 6.6.1 repeated the r²SCAN+rVV10 points at (¼, ¼, ¼) and 600 eV. Coordinations are Hoppe's effective ones, with their weighted bond lengths. PET-MAD tried each compensating vacancy or guest anion on each site in turn, separately in each stress-free phase. The search for the tetragonal phase leans against forms in which Hf and Zr lose their eighth bond, and of two searches for a sevenfold phase, one that keeps it whole is preferred to one that half collapses. Each rival phase is clamped to the same plane, in the lowest of the orientations that fit it best. The polar phase has the film's named orientation, and is listed again in its own lowest one, which is the fair match for its rivals. Lattices are in the first one's axes. The orientations that are tried follow the pure phase's shape and symmetry, so with dopants or vacancies an untried one can lie lower. The other methods keep the main one's orientations, which needn't be their lowest, as the functionals differ in how far they favour a denser one. A phase that wasn't found may last in an orientation that fits less well. Two cells' levels are lined up by the mean electrostatic potential at their O atoms. There is no vibrational, surface or interface energy.", "known_errors": ["The checks against measurements give mean differences, for r²SCAN+rVV10 unless another method is named. Our marks were set beforehand. A value's is in brackets, and changes between compositions or stresses have to be within 50% of their size, with 80% going the right way.", "The polar phase's lattice constants, against measured ones of HfO2 with Ce, Y or Zr and of ZrO2: 0.6% off on 16 values (mark 1%). This met our marks.", "The HSE06 gap, against a film of Hf0.5Zr0.5O2: 6% too high on 1 value (mark 10%). This met our marks.", "The tetragonal phase's energy over the monoclinic's at 0 K, against the heats of that change in hot HfO2 and ZrO2: 28% too high on 2 values (mark 30%); the change is 98% off. This missed our marks.", "Whether the dopants with which one lab found a high remanent polarisation (Y, La, Sr, Ba, Nd, Sm and Er) favour polar over monoclinic HfO2, at 6.25%, more than those with a low one (Al, Ga, In, Mg, Co and Ni): 42 of 42 pairs go the right way. This met our marks. The order within either group wasn't tested.", "Which way HfO2's phases move with more Y, Sr, Ba, Mg or Ce, against experiment: 5 of 6 go the right way. This met our marks. The wrong one is Mg's.", "Other dopants weren't checked, nor the effects of vacancies or strain.", "VASP's r²SCAN+rVV10 differs by 6% on 23 energies (of 36 meV per formula unit on average).", "In undoped crystals, on 33 energies (of 47 meV per formula unit on average), the differences from the RPA are 6% for r²SCAN+rVV10, 33% for r²SCAN, 13% for PBEsol, 35% for LDA and 50% for HSE06.", "A doped cell's stress-free phases are searched twice, the second time harder. So a lower form may remain.", "Another quasi-random arrangement of the dopants changed 84 energies between phases by 24% on average, and 28 meV per formula unit at most."], "doubts": ["Some of these results are doubtful; see the notes after them."], "energy_over_the_polar_phase_meV_per_formula_unit": {"monoclinic (P2₁/c)": {"r²SCAN+rVV10": -5.2, "r²SCAN": -17.9, "PBEsol": -19.6, "LDA": -8.0, "HSE06": -24.0, "r²SCAN+rVV10 in VASP": -5.6, "methods_agree_on_the_sign": "yes"}, "antipolar orthorhombic (Pbca)": {"r²SCAN+rVV10": -15.0, "r²SCAN": -11.7, "PBEsol": -12.0, "LDA": -13.7, "HSE06": -10.1, "r²SCAN+rVV10 in VASP": -15.4, "methods_agree_on_the_sign": "yes"}, "tetragonal (P4₂/nmc)": {"r²SCAN+rVV10": 22.4, "PBEsol": 19.4, "LDA": 9.1, "HSE06": 20.8, "r²SCAN+rVV10 in VASP": 23.5, "methods_agree_on_the_sign": "yes among these, but there is no value in r²SCAN"}, "best-oriented polar": {"r²SCAN+rVV10": 0.0, "r²SCAN": 0.0, "PBEsol": 0.0, "LDA": 0.0, "HSE06": 0.0, "r²SCAN+rVV10 in VASP": 0.0, "methods_agree_on_the_sign": "too close to tell"}}, "lowest_of_these": {"r²SCAN+rVV10": "antipolar", "r²SCAN": "monoclinic", "PBEsol": "monoclinic", "LDA": "antipolar", "HSE06": "monoclinic", "r²SCAN+rVV10 in VASP": "antipolar"}, "changes": {"from": "Hf0.5Zr0.5O2 with La on 6.25% of the cation sites and compensating vacancies on 1.56% of the O sites, as a (001) film at 0% biaxial strain", "the monoclinic (P2₁/c) phase's energy over that of the polar phase in the film's named orientation, in meV per formula unit": {"r²SCAN+rVV10": 3.1, "r²SCAN": 2.4, "PBEsol": 3.8, "LDA": 4.6, "HSE06": 3.1, "methods_agree_on_the_sign": "yes"}, "the antipolar orthorhombic (Pbca) phase's energy over that of the polar phase in the film's named orientation, in meV per formula unit": {"r²SCAN+rVV10": -6.4, "r²SCAN": -7.0, "PBEsol": -5.8, "LDA": -5.3, "HSE06": -7.1, "methods_agree_on_the_sign": "yes"}, "the best-oriented polar phase's energy over that of the polar phase in the film's named orientation, in meV per formula unit": {"r²SCAN+rVV10": 0.0, "r²SCAN": 0.0, "PBEsol": 0.0, "LDA": 0.0, "HSE06": 0.0, "methods_agree_on_the_sign": "too close to tell"}, "the polar phase's gap, in eV": {"r²SCAN+rVV10": 0.05, "r²SCAN": 0.04, "PBEsol": 0.03, "LDA": 0.03, "HSE06": 0.06, "methods_agree_on_the_sign": "too close to tell"}, "the polar phase's last filled and first empty levels, in eV": {"HSE06": [0.02, 0.07]}}, "phases": {"polar orthorhombic (Pca2₁)": {"search": "PET-MAD relaxed 17 starts, of which 17 kept this phase, and r²SCAN+rVV10 refined 1.", "r²SCAN+rVV10": {"a_b_c_A": [5.228, 5.015, 5.143], "angles_deg": [89.7, 90.0, 90.0], "volume_per_cation_site_A3": 33.71, "by_element": {"La": {"coordination": 6.5, "bond_A": 2.387, "bader_charge_e": 2.13}, "Hf": {"coordination": 6.7, "bond_A": 2.126, "bader_charge_e": 2.72}, "Zr": {"coordination": 6.6, "bond_A": 2.134, "bader_charge_e": 2.68}, "O": {"coordination": 3.3, "bond_A": 2.134, "bader_charge_e": -1.35}}, "mean_anion_shifts_from_fluorite_A": {"tetragonal_along_a": 0.344, "polar_along_c": 0.286, "antipolar_along_c": 0.284}, "mean_stress_in_the_plane_GPa": -4.4, "rms_shift_from_the_pure_phase_A": 0.14}, "r²SCAN": {"a_b_c_A": [5.245, 5.027, 5.157], "angles_deg": [89.7, 90.0, 90.0]}, "PBEsol": {"a_b_c_A": [5.219, 5.01, 5.137], "angles_deg": [89.7, 90.0, 90.0]}, "LDA": {"a_b_c_A": [5.173, 4.972, 5.096], "angles_deg": [89.7, 90.0, 90.0]}, "gap_eV": {"r²SCAN+rVV10": 3.99, "r²SCAN": 4.02, "PBEsol": 3.5, "LDA": 3.48, "HSE06": 5.06}, "lowest_sites_found": [{"what": "anion vacancy", "bonded_sites": ["Hf", "La", "Zr"], "nearest_dopant_A": 2.0}]}, "monoclinic (P2₁/c)": {"search": "PET-MAD relaxed 18 starts, of which 18 kept this phase, and r²SCAN+rVV10 refined 2.", "r²SCAN+rVV10": {"a_b_c_A": [5.228, 5.015, 5.313], "angles_deg": [97.7, 90.1, 90.0], "volume_per_cation_site_A3": 34.51, "by_element": {"La": {"coordination": 6.0, "bond_A": 2.354, "bader_charge_e": 2.13}, "Hf": {"coordination": 6.6, "bond_A": 2.119, "bader_charge_e": 2.71}, "Zr": {"coordination": 6.6, "bond_A": 2.131, "bader_charge_e": 2.67}, "O": {"coordination": 3.3, "bond_A": 2.13, "bader_charge_e": -1.35}}, "mean_stress_in_the_plane_GPa": -4.8}, "r²SCAN": {"a_b_c_A": [5.245, 5.027, 5.35], "angles_deg": [97.9, 90.1, 90.0]}, "PBEsol": {"a_b_c_A": [5.219, 5.01, 5.327], "angles_deg": [98.1, 90.1, 90.0]}, "LDA": {"a_b_c_A": [5.173, 4.972, 5.272], "angles_deg": [98.1, 90.1, 90.0]}, "gap_eV": {"r²SCAN+rVV10": 4.02, "r²SCAN": 4.06, "PBEsol": 3.53, "LDA": 3.5, "HSE06": 5.08}, "last_filled_and_first_empty_levels'_shifts_from_the_polar_phase_eV": {"HSE06": [-0.03, 0.0]}, "lowest_sites_found": [{"what": "anion vacancy", "bonded_sites": ["Hf", "La", "Zr"], "nearest_dopant_A": 2.1}]}, "antipolar orthorhombic (Pbca)": {"search": "PET-MAD relaxed 19 starts, of which 19 kept this phase, and r²SCAN+rVV10 refined 2.", "r²SCAN+rVV10": {"a_b_c_A": [5.228, 5.015, 5.134], "angles_deg": [90.4, 90.2, 90.0], "volume_per_cation_site_A3": 33.65, "by_element": {"La": {"coordination": 6.5, "bond_A": 2.385, "bader_charge_e": 2.13}, "Hf": {"coordination": 6.8, "bond_A": 2.129, "bader_charge_e": 2.73}, "Zr": {"coordination": 6.6, "bond_A": 2.141, "bader_charge_e": 2.68}, "O": {"coordination": 3.4, "bond_A": 2.138, "bader_charge_e": -1.35}}, "mean_stress_in_the_plane_GPa": -2.9}, "r²SCAN": {"a_b_c_A": [5.245, 5.027, 5.147], "angles_deg": [90.4, 90.2, 90.0]}, "PBEsol": {"a_b_c_A": [5.219, 5.01, 5.127], "angles_deg": [90.4, 90.2, 90.0]}, "LDA": {"a_b_c_A": [5.173, 4.972, 5.086], "angles_deg": [90.4, 90.2, 90.0]}, "gap_eV": {"r²SCAN+rVV10": 4.08, "r²SCAN": 4.14, "PBEsol": 3.61, "LDA": 3.57, "HSE06": 5.15}, "last_filled_and_first_empty_levels'_shifts_from_the_polar_phase_eV": {"HSE06": [-0.04, 0.05]}, "lowest_sites_found": [{"what": "anion vacancy", "bonded_sites": ["Hf", "La", "Zr"], "nearest_dopant_A": 2.0}]}, "tetragonal (P4₂/nmc)": {"search": "PET-MAD relaxed 18 starts, of which 18 kept this phase, and r²SCAN+rVV10 refined 2.", "r²SCAN+rVV10": {"a_b_c_A": [5.228, 5.015, 5.132], "angles_deg": [89.3, 90.1, 90.0], "volume_per_cation_site_A3": 33.64, "by_element": {"La": {"coordination": 7.2, "bond_A": 2.415, "bader_charge_e": 2.14}, "Hf": {"coordination": 6.4, "bond_A": 2.12, "bader_charge_e": 2.73}, "Zr": {"coordination": 6.7, "bond_A": 2.149, "bader_charge_e": 2.69}, "O": {"coordination": 3.3, "bond_A": 2.143, "bader_charge_e": -1.36}}, "mean_stress_in_the_plane_GPa": -3.7, "rms_shift_from_the_pure_phase_A": 0.22, "share_of_Hf_and_Zr_with_eight_bonds_of_those_that_vacancies_allow": 0.72}, "PBEsol": {"a_b_c_A": [5.219, 5.01, 5.123], "angles_deg": [89.3, 90.1, 90.0]}, "LDA": {"a_b_c_A": [5.173, 4.972, 5.077], "angles_deg": [89.3, 90.1, 90.0]}, "gap_eV": {"r²SCAN+rVV10": 4.41, "PBEsol": 3.96, "LDA": 3.94, "HSE06": 5.56}, "last_filled_and_first_empty_levels'_shifts_from_the_polar_phase_eV": {"HSE06": [-0.06, 0.45]}, "lowest_sites_found": [{"what": "anion vacancy", "bonded_sites": ["Hf", "La", "Zr", "Zr"], "nearest_dopant_A": 2.1}]}, "best-oriented polar": {"search": "PET-MAD relaxed 20 starts, of which 20 kept this phase, and r²SCAN+rVV10 refined 3.", "r²SCAN+rVV10": {"a_b_c_A": [5.228, 5.015, 5.143], "angles_deg": [89.7, 90.0, 90.0], "volume_per_cation_site_A3": 33.71, "by_element": {"La": {"coordination": 6.5, "bond_A": 2.387, "bader_charge_e": 2.13}, "Hf": {"coordination": 6.7, "bond_A": 2.126, "bader_charge_e": 2.72}, "Zr": {"coordination": 6.6, "bond_A": 2.134, "bader_charge_e": 2.68}, "O": {"coordination": 3.3, "bond_A": 2.134, "bader_charge_e": -1.35}}, "mean_stress_in_the_plane_GPa": -4.4}, "r²SCAN": {"a_b_c_A": [5.245, 5.027, 5.157], "angles_deg": [89.7, 90.0, 90.0]}, "PBEsol": {"a_b_c_A": [5.219, 5.01, 5.137], "angles_deg": [89.7, 90.0, 90.0]}, "LDA": {"a_b_c_A": [5.173, 4.972, 5.096], "angles_deg": [89.7, 90.0, 90.0]}, "gap_eV": {"r²SCAN+rVV10": 3.99, "r²SCAN": 4.02, "PBEsol": 3.5, "LDA": 3.48, "HSE06": 5.06}, "last_filled_and_first_empty_levels'_shifts_from_the_polar_phase_eV": {"HSE06": [0.0, 0.0]}}, "non-polar orthorhombic (Pbcn)": {"not_found": "It wasn't found without stress, so it wasn't tried as a film."}}, "r²SCAN+rVV10_structure_of_the_polar_phase": {"cell_A": [[10.457, 0.0, 0.0], [0.0, 10.031, 0.0], [0.005, 0.052, 10.286]], "fractional_positions": {"La": "0.0077 0.9994 0.0079; 0.2480 0.4900 0.2490", "Hf": "0.0160 0.0108 0.4993; 0.9799 0.2422 0.7514; 0.0161 0.5122 0.5030; 0.9870 0.7396 0.2527; 0.2646 0.2397 0.5077; 0.2657 0.7437 0.4993; 0.5024 0.2362 0.2601; 0.4851 0.2412 0.7524; 0.5136 0.5117 0.9945; 0.5138 0.5132 0.4961; 0.4840 0.7472 0.2472; 0.7332 0.0095 0.7513; 0.7624 0.2456 0.0006; 0.7671 0.2423 0.5042; 0.7650 0.7366 0.9947", "Zr": "0.9795 0.2479 0.2555; 0.0116 0.5121 0.0004; 0.9814 0.7382 0.7450; 0.2376 0.0166 0.2578; 0.2327 0.0062 0.7438; 0.2616 0.2339 0.9823; 0.2331 0.5101 0.7482; 0.2663 0.7411 0.9957; 0.5154 0.0081 0.0023; 0.5168 0.0071 0.5030; 0.4836 0.7415 0.7477; 0.7406 0.0085 0.2502; 0.7319 0.5153 0.2506; 0.7306 0.5083 0.7463; 0.7657 0.7440 0.4995", "O": "0.1447 0.1662 0.1356; 0.1185 0.1545 0.3800; 0.1280 0.1473 0.6243; 0.1240 0.1548 0.8656; 0.0483 0.4181 0.1859; 0.1771 0.4091 0.4579; 0.0603 0.4159 0.6936; 0.1910 0.4184 0.9580; 0.1243 0.6643 0.1196; 0.1178 0.6486 0.3789; 0.1330 0.6464 0.6232; 0.1167 0.6406 0.8706; 0.0720 0.9180 0.2183; 0.1908 0.9217 0.4455; 0.0630 0.9111 0.6792; 0.1933 0.9047 0.9156; 0.3853 0.1413 0.1281; 0.3739 0.1130 0.3775; 0.3845 0.1088 0.6252; 0.3701 0.0990 0.8726; 0.4163 0.3540 0.4099; 0.3125 0.3350 0.6880; 0.4295 0.3429 0.9268; 0.3901 0.6208 0.1164; 0.3746 0.6198 0.3779; 0.3793 0.6028 0.6227; 0.3682 0.6048 0.8711; 0.3238 0.8584 0.1697; 0.4320 0.8485 0.4236; 0.3194 0.8395 0.6746; 0.4400 0.8396 0.9267; 0.6351 0.1462 0.1288; 0.6232 0.1451 0.3819; 0.6339 0.1468 0.6297; 0.6127 0.1462 0.8795; 0.5362 0.4126 0.1760; 0.6726 0.4060 0.4253; 0.5613 0.4084 0.6732; 0.6772 0.4102 0.9283; 0.6320 0.6454 0.1242; 0.6163 0.6489 0.3736; 0.6286 0.6442 0.6216; 0.6178 0.6465 0.8727; 0.5708 0.9147 0.1825; 0.6841 0.9109 0.4288; 0.5665 0.9114 0.6799; 0.6849 0.9134 0.9322; 0.8745 0.1228 0.1366; 0.8680 0.1070 0.3814; 0.8823 0.1050 0.6258; 0.8552 0.1176 0.8694; 0.8012 0.3479 0.1799; 0.9266 0.3459 0.4341; 0.8139 0.3407 0.6792; 0.9346 0.3377 0.9354; 0.8783 0.6103 0.1234; 0.8669 0.6071 0.3725; 0.8790 0.6040 0.6223; 0.8629 0.5937 0.8723; 0.8281 0.8498 0.1665; 0.9336 0.8401 0.4332; 0.8121 0.8407 0.6777; 0.9242 0.8209 0.9149"}}, "notes_on_the_results": {"doubts": ["In r²SCAN, the tetragonal phase distorted past our own limits for counting it as that phase. It ended 0.27 Å rms from the pure tetragonal phase, with 1 atom over 0.7 Å from its sites, and 31% of the way to the polar phase."]}, "run_times": ["one phase's search with PET-MAD, and its r²SCAN+rVV10 relaxations in our DFT code, 10 runs (95 atoms): 592 to 3,458 s each on 4 vCPUs (AMD EPYC).", "tighter r²SCAN+rVV10 relaxations of the phases in our DFT code, 6 runs (95 atoms): 66 to 876 s each on 8 vCPUs (Intel Xeon).", "one phase's r²SCAN+rVV10 relaxations in our DFT code as a clamped film, with starts and steps from PET-MAD, 5 runs (95 atoms): 194 to 413 s each on 8 vCPUs (AMD EPYC, Intel Xeon).", "r²SCAN+rVV10 single points in our DFT code, with a search for lower electronic states and Bader charges (95 atoms): 7,766 s on 8 vCPUs (Intel Xeon).", "the phases, bands and saddle relaxed again in r²SCAN, in our DFT code, with steps from PET-MAD (95 atoms): 2,438 s on 8 vCPUs (Intel Xeon).", "tighter r²SCAN relaxations of the phases in our DFT code (95 atoms): 290 s on 8 vCPUs (Intel Xeon).", "r²SCAN single points in our DFT code, with a search for lower electronic states (95 atoms): 575 s on 8 vCPUs (AMD EPYC).", "the phases, bands and saddle relaxed again in PBEsol, in our DFT code, with steps from PET-MAD (95 atoms): 2,674 s on 8 vCPUs (Intel Xeon).", "tighter PBEsol relaxations of the phases in our DFT code (95 atoms): 183 s on 8 vCPUs (AMD EPYC).", "PBEsol single points in our DFT code, with a search for lower electronic states (95 atoms): 623 s on 8 vCPUs (Intel Xeon).", "the phases, bands and saddle relaxed again in LDA, in our DFT code, with steps from PET-MAD (95 atoms): 2,658 s on 8 vCPUs (Intel Xeon).", "tighter LDA relaxations of the phases in our DFT code (95 atoms): 320 s on 8 vCPUs (Intel Xeon).", "LDA single points in our DFT code, with a search for lower electronic states (95 atoms): 323 s on 8 vCPUs (AMD EPYC).", "HSE06 single points in our DFT code, with a search for lower electronic states (95 atoms): 75 s on one H100."]}